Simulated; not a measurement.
{"formula": "CoI2", "space_group": "P-3m1", "property": "electric field gradients and quadrupole couplings", "method": {"name": "r²SCAN+U+rVV10 (U = 2.3 eV on Co)", "program": "dft", "known_error": "In our tests on 74 crystals, none a known magnet or with a U, 83 quadrupole couplings lay typically 10% from the measured ones, but small ones can be far off, and in four salts with nearly degenerate d orbitals Fe's Mössbauer splittings were mostly 1.6 to 3 times too large."}, "notes": ["The gradients are for atoms at rest. Vzz is the tensor's principal value of largest size. A coupling is the size of eQVzz/h, for the isotope's tabulated quadrupole moment Q (Stone, IAEA, INDC(NDS)-0833, 2021).", "Spin–orbit coupling is left out, which can move the gradients at and beside I. In our tests it moved some heavy elements' by next to nothing, and Bi's in Bi₂Se₃ by over half.", "The gradients are those of the magnetic state, whose order, uneven filling of the orbitals or slight distortion can give a site a gradient or an asymmetry that the structure's symmetry forbids. Where it makes a site's atoms differ, the largest is given. An NQR line leaves out the hyperfine field of that order, which would split it.", "The remaining notes are on the crystal's structure and ground state.", "In our tests on five chlorides and bromides, the gap in r²SCAN with a U was up to 1.5 eV too narrow.", "With spin–orbit coupling a gap in r²SCAN+U+rVV10 is usually too narrow, so it needn't be nearer the real one than the gap without.", "r²SCAN+U+rVV10 can choose the wrong magnetic order, or give one to a crystal that really has none."], "caution": "The crystal's structure or ground state is in some doubt; see the notes after the results.", "structure": {"cell": {"a": 4.039, "c": 6.642}, "sites": [["Co", "1a", 0, 0, 0], ["I", "2d", "1/3", "2/3", 0.2357]], "relaxed_in": "r²SCAN+U+rVV10 (U = 2.3 eV on Co)", "starting_structure": "a calculated one from the Materials Project"}, "values": {"sites": {"Co": {"Vzz_1e21_V_per_m2": 8.46, "asymmetry": 0.0, "isotope": "59Co", "quadrupole_coupling_size_MHz": 85.9, "highest_NQR_line_MHz": 18.4}, "I": {"Vzz_1e21_V_per_m2": -5.83, "asymmetry": 0.0, "Vzz_axis": "along c", "isotope": "127I", "quadrupole_coupling_size_MHz": 97.0, "highest_NQR_line_MHz": 29.1}}}, "ground_state": {"method": "r²SCAN+U+rVV10", "program": "dft", "energy_above_hull_meV_per_atom": 0, "magnetic_order": "antiferromagnetic"}, "notes_on_the_results": {"notes": ["By Löwdin's projections, I's p orbital along the axis of Vzz holds 1.84 electrons, and the two across it 1.80 each on average. These counts move charge from anions to cations, so they compare only between sites with like neighbours, and to about 0.03 electron. In our tests an imbalance of under 0.2 electron followed the gradient poorly.", "The remaining notes are on the crystal's structure and ground state.", "The electrons with a U may settle in several states, and this is the lowest that a search found in this cell."]}, "run_times": {"this_property": ["r²SCAN+U+rVV10 single point with electric field gradients (6 atoms, 225 k-points, spin-polarised): 24 s on 4 vCPUs (AMD EPYC).", "r²SCAN+U+rVV10 single point (6 atoms, 225 k-points, spin-polarised): 53 s on 4 vCPUs (Intel Xeon).", "Together these used 5.1 vCPU-minutes."]}}